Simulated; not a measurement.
{"formula": "Y2Mg", "space_group": "P4/mmm", "property": "a calculation that gave no result", "of": {"calculation": "magnetocrystalline anisotropy", "settings": {"functional": "r2SCAN", "self-consistent": false}}, "method": {"name": "magnetocrystalline anisotropy, for the crystal as relaxed in r²SCAN", "program": "dft"}, "notes": ["The remaining notes are on the crystal's structure and ground state.", "r²SCAN can give a metal moments that are too large, or that the real one lacks, and can choose the wrong order."], "caution": "The crystal's structure or ground state is in some doubt; see the notes after the results.", "structure": {"cell": {"a": 3.785, "c": 12.462}, "sites": [["Y", "1a", 0, 0, 0], ["Y", "1d", 0.5, 0.5, 0.5], ["Y", "2g", 0, 0, 0.3116], ["Mg", "2h", 0.5, 0.5, 0.1548]], "relaxed_in": "r²SCAN", "starting_structure": "a calculated one from the Alexandria database"}, "ground_state": {"method": "r²SCAN", "program": "dft", "energy_above_hull_meV_per_atom": 17, "magnetic_order": "ferrimagnetic", "kind_of_order_is_decided_in_this_method": false}, "notes_on_the_results": {"notes": ["The anisotropy is not settled, since the spins' response to spin–orbit coupling could not be solved.", "The remaining notes are on the crystal's structure and ground state.", "Another structure of this formula, one from the Materials Project in space group Cmcm, lies 8 meV per atom below the crystal.", "The magnetic order is undecided, since most of the net moment is that of Y spins, alone or in chains or layers, on which the other spins' couplings largely cancel, and no order was obtained that differs only in that these alternate.", "In its magnetic order, a distortion shifts atoms by up to 0.02 Å, which is averaged out in the structure that is given."]}, "run_times": {"this_calculation": ["r²SCAN single point with force-theorem magnetic anisotropy, stopped by an error (6 atoms, 200 k-points, spin-polarised): 41 s on 16 vCPUs (Intel Xeon)."]}}